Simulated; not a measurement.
{"formula": "Mn2GeCl6", "space_group": "C2/m", "property": "orbital make-up of the electronic states", "method": {"name": "r²SCAN+U+rVV10 (U = 1.7 eV on Mn), with Löwdin's projections of the states", "program": "our DFT code", "known_error": "In our tests on eleven compounds of Cr to Ni, VASP's U, which acts on other orbitals than our DFT code's, gave the d states 1 to 9 points more of the valence edge, in one made the lowest empty state another band's, and moved the d states' centre up by up to 0.4 eV and the anion's p down by up to 0.6 in the five where those were compared, while another choice of orbitals often changes a share by 10 to 60% of itself."}, "notes": ["Our DFT code projects the states on free atoms' orbitals, made orthogonal by Löwdin's method, and our own script averages over energy, so counts and shares are approximate.", "A shell's centre is the mean energy of the middle 80% of its filled states, over all its element's atoms, and its marks are the means around their 10% and 90% points. Its count includes its share of the bonds, so a formally empty shell has one too.", "Energies are from the valence-band top, and states are counted down to −12 eV, or −17 for Ge 4s, Ge 4p and Cl 3p. A shell may have gaps between its marks, so its centre is a mean and needn't be a level. Weight in a distant band can pull a mark far out, and the centre too.", "The U lowers the filled states of the shell that it acts on and raises the empty ones, so these figures depend on its size.", "The shares of the highest filled and the lowest empty state are means over any states that are degenerate with them. Those within 0.3 eV can differ, since a flatter band nearby can outweigh that state.", "The rest of the states lies in shells that aren't named, such as most elements' outer s, or in no orbital, as between the atoms. Most metals' empty p shells aren't projected on, so their neighbours' counts and shares take in part of that weight.", "The remaining notes are on the crystal's structure and ground state.", "In our tests on five chlorides and bromides, the gap in r²SCAN with a U was up to 1.5 eV too narrow.", "r²SCAN+U+rVV10 can choose the wrong magnetic order, or give one to a crystal that really has none."], "structure": {"cell": {"a": 6.412, "b": 11.069, "c": 6.613, "beta": 111.8}, "sites": [["Mn", "4g", 0, 0.1665, 0], ["Ge", "2c", 0, 0, 0.5], ["Cl", "4i", 0.2373, 0, 0.2447], ["Cl", "8j", 0.2343, 0.1718, 0.7692]], "relaxed_in": "r²SCAN+U+rVV10 (U = 1.7 eV on Mn)", "starting_structure": "a calculated one from the Alexandria database"}, "values": {"filled_shells": {"Mn 3d": {"electrons_per_atom": 5.2, "centre_eV": -3.02, "lower_mark_eV": -4.4, "upper_mark_eV": -0.9}, "Ge 4s": {"electrons_per_atom": 2.0, "centre_eV": -5.76, "lower_mark_eV": -9.2, "upper_mark_eV": -0.2}, "Ge 4p": {"electrons_per_atom": 1.5, "centre_eV": null, "lower_mark_eV": null, "upper_mark_eV": -2.1}, "Cl 3p": {"electrons_per_atom": 5.5, "centre_eV": -2.67, "lower_mark_eV": -4.5, "upper_mark_eV": -1.0}}, "shares_within_0.3_eV_of_the_valence_band_top_percent": {"Cl 3p": 62, "Mn 3d": 19, "Ge 4s": 16, "Ge 4p": 1, "the rest": 2}, "shares_within_0.3_eV_of_the_conduction_band_bottom_percent": {"Ge 4p": 51, "Mn 3d": 20, "Cl 3p": 10, "the rest": 18}, "shares_of_the_highest_filled_state_percent": {"Cl 3p": 63, "Ge 4s": 19, "Mn 3d": 16, "Ge 4p": 1, "the rest": 2}, "shares_of_the_lowest_empty_state_percent": {"Ge 4p": 56, "Mn 3d": 12, "Cl 3p": 9, "the rest": 23}}, "ground_state": {"method": "r²SCAN+U+rVV10", "program": "our DFT code", "energy_above_hull_meV_per_atom": 53, "magnetic_order": "antiferromagnetic"}, "notes_on_the_results": {"notes": ["Part of Ge 4p lies far down, among the s bands, which pull its lower mark down to −14.9 eV, and can pull its centre too, which comes out at −5.48 eV, so neither is given as a value.", "The remaining notes are on the crystal's structure and ground state.", "The crystal's relaxation began in space group C2/c with 18 atoms in the primitive cell, and ended within 0.03 Å of the higher symmetry of space group C2/m."]}, "run_times": {"this_property": ["Our DFT code, r²SCAN+U+rVV10 single point with density of states (36 atoms, 36 k-points, 225-point k-mesh for the density of states, spin-polarised): 5.3 min on 16 vCPUs (Intel Xeon)."]}}